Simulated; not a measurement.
{"formula": "Sr2MgAu4Zn3", "space_group": "P-4m2", "property": "relaxed structure and formation energy", "method": {"name": "r²SCAN", "program": "our DFT code", "known_error": "On alloys and other crystals with few anions or none in our tests, it missed measured formation enthalpies by 0.05 eV per atom and volumes by 1.5% on average. Its competing phases and elements may have used any of our builds. Put on one zero, their energies agreed within 0.13 meV per atom in nine of ten, but about one magnetic run in fifty ended in another state."}, "notes": ["A learned potential took the relaxation's first steps, and DFT finished it. No distortion of lower symmetry was looked for, except any that an order of spins or orbitals brings, so the crystal may be unstable against one.", "The values with spin–orbit coupling rest on a further run, with no atom moved. All the others leave it out. In our tests on six compounds, our DFT code and VASP differed by 0.01 eV per atom on average in the coupling's effect on the formation energy.", "The hull is built from a list of measured and predicted phases of these elements, in the same method. Most of those were relaxed by a learned potential and then loosely by DFT, which in a few left the potential's cell as it was.", "In our tests the cohesive energies of 22 transition metals missed by 0.4 eV per atom on average, and a compound carries its elements' errors in proportion.", "The states at the Fermi level are averaged over about 0.1 eV.", "A label such as Au1 counts that element's sites, in the structure's order.", "The formation energy is relative to fcc Sr (ferromagnetic in r²SCAN, unlike the real metal; the moments lower that metal by about 8 meV per Sr atom), hcp Mg, fcc Au and hcp Zn.", "Our list of phases has no other structure of this formula, so none was compared."], "structure": {"cell": {"a": 4.517, "c": 10.703}, "sites": [["Sr", "2g", 0, 0.5, 0.2641], ["Mg", "1a", 0, 0, 0], ["Au", "1c", 0.5, 0.5, 0.5], ["Au", "1d", 0, 0, 0.5], ["Au", "2g", 0, 0.5, 0.8619], ["Zn", "1b", 0.5, 0.5, 0], ["Zn", "2g", 0, 0.5, 0.622]], "relaxed_in": "r²SCAN", "before_relaxation": {"source": "a calculated one from the Alexandria database", "space_group": "P-4m2", "cell": {"a": 4.605, "c": 10.665}, "sites": [["Sr", "2g", 0, 0.5, 0.2642], ["Mg", "1a", 0, 0, 0], ["Au", "1c", 0.5, 0.5, 0.5], ["Au", "1d", 0, 0, 0.5], ["Au", "2g", 0, 0.5, 0.8638], ["Zn", "1b", 0.5, 0.5, 0], ["Zn", "2g", 0, 0.5, 0.6214]]}}, "values": {"formation_energy_eV_per_atom": -0.574, "energy_above_hull_meV_per_atom": 21, "cohesive_energy_eV_per_atom": 2.92, "band_gap_eV": 0.0, "states_at_fermi_level_per_eV_per_atom": 0.4, "unenhanced_sommerfeld_coefficient_mJ_per_K2_per_mol_of_atoms": 0.95, "density_g_per_cm3": 9.0, "volume_Å3_per_atom": 21.84, "magnetic_order": "none", "formation_energy_with_spin_orbit_eV_per_atom": -0.586, "band_gap_with_spin_orbit_eV": 0.0, "states_at_fermi_level_with_spin_orbit_per_eV_per_atom": 0.4, "dimensions_of_bonding": 3, "is_polar": false, "nearest_neighbours_Å": {"Au–Zn": 2.57, "Mg–Au": 2.7, "Sr–Au": 3.39}, "neighbours": {"Sr": "8 Au (4 at 3.39 and 4 at 3.47 Å), 6 Zn (4 at 3.42 and 2 at 3.62 Å) and 2 Mg at 3.62 Å", "Mg": "4 Au at 2.70 Å, 4 Zn at 3.19 Å and 4 Sr at 3.62 Å [distorted cuboctahedron]", "Au1 and Au2": "4 Zn at 2.61 Å, 4 Au at 3.19 Å and 4 Sr at 3.39 Å [distorted cuboctahedron]", "Au3": "3 Zn (1 at 2.57 and 2 at 2.70 Å), 2 Mg at 2.70 Å and 4 Sr at 3.47 Å", "Zn1": "4 Au at 2.70 Å, 4 Mg at 3.19 Å and 4 Sr at 3.62 Å [distorted cuboctahedron]", "Zn2": "5 Au (1 at 2.57 and 4 at 2.61 Å) and 4 Sr at 3.42 Å"}, "lowest_mixture_of_other_formulas": [{"formula": "SrMgAu2Zn2", "space_group": "P-3m1", "share_of_atoms": 0.6, "formation_energy_eV_per_atom": -0.562, "structure_is_from": "Alexandria"}, {"formula": "SrAu2Zn2", "space_group": "I4/mmm", "share_of_atoms": 0.25, "formation_energy_eV_per_atom": -0.558, "structure_is_from": "OQMD"}, {"formula": "SrAu2", "space_group": "Imma", "share_of_atoms": 0.15, "formation_energy_eV_per_atom": -0.793, "structure_is_from": "the Materials Project"}], "energy_above_that_mixture_meV_per_atom": 21}, "notes_on_the_results": {"notes": ["No lower state came from starting with parallel spins."]}, "run_times": {"relaxation_and_ground_state": ["The learned potential PET-MAD, first guess at the structure, which DFT may not use (10 atoms): 18 s on 4 vCPUs (AMD EPYC).", "Our DFT code, r²SCAN single point, 5 runs (10 atoms): from 14 s (144 k-points, light settings) to 27 s (384 k-points) on 4 vCPUs (AMD EPYC), summing to 1.8 min.", "Our DFT code, r²SCAN relaxation, 2 runs (10 atoms, 5 steps): 12 s (192 k-points) and 19 s (384 k-points) on 16 vCPUs (AMD EPYC).", "Our DFT code, r²SCAN single point with band energies (10 atoms, 196 k-points, bands at 121 k-points): 19 s on 16 vCPUs (AMD EPYC).", "Our DFT code, r²SCAN single point with density of states (10 atoms, 147 k-points, 1,176-point k-mesh for the density of states): 16 s on 16 vCPUs (AMD EPYC).", "Our DFT code, r²SCAN+SOC single point with density of states (10 atoms, 147 k-points, 1,176-point k-mesh for the density of states): 52 s on 16 vCPUs (AMD EPYC).", "Together these used 40 vCPU-minutes."]}}